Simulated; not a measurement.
{"formula": "Co3W(PO4)6", "space_group": "P1", "property": "orbital make-up of the electronic states", "method": {"name": "r²SCAN+U (U = 2.3 eV on Co and 3 eV on W), with Löwdin's projections of the states", "program": "our DFT code", "known_error": "In our tests on eleven compounds of Cr to Ni, VASP's U, which acts on other orbitals than our DFT code's, gave the d states 1 to 9 points more of the valence edge, in one made the lowest empty state another band's, and moved the d states' centre up by up to 0.4 eV and the anion's p down by up to 0.6 in the five where those were compared, while another choice of orbitals often changes a share by 10 to 60% of itself."}, "notes": ["Our DFT code projects the states on free atoms' orbitals, made orthogonal by Löwdin's method, and our own script averages over energy, so counts and shares are approximate.", "A shell's centre is the mean energy of the middle 80% of its filled states, over all its element's atoms, and its marks are the means around their 10% and 90% points. Its count includes its share of the bonds, so a formally empty shell has one too.", "What a shell has below the lowest energy that is counted, as in the 2s bands of N, O and F, is left out, so its count can be short.", "Energies are from the Fermi level, and states are counted down to −12 eV. A shell may have gaps between its marks, so its centre is a mean and needn't be a level. Weight in a distant band can pull a mark far out, and the centre too.", "The U lowers the filled states of the shell that it acts on and raises the empty ones, so these figures depend on its size.", "Densities of states are of both spins, and are converged to about 5%, except beside narrow peaks and in dips. Those at the Fermi level are averaged over about 0.1 eV, so beside a steep edge they take in its tail.", "The rest of the states lies in shells that aren't named, such as most elements' outer s, or in no orbital, as between the atoms. Most metals' empty p shells aren't projected on, so their neighbours' counts and shares take in part of that weight.", "These states are calculated without spin–orbit coupling, which would split W 5d.", "The remaining notes are on the crystal's structure and ground state.", "r²SCAN+U can choose the wrong magnetic order, or give one to a crystal that really has none.", "With a U, an order of the d orbitals can distort a crystal far more than it really does."], "caution": "The crystal's structure or ground state is in some doubt; see the notes after the results.", "values": {"filled_shells": {"Co 3d": {"electrons_per_atom": 6.7, "centre_eV": -5.01, "lower_mark_eV": -7.7, "upper_mark_eV": -1.4}, "W 5d": {"electrons_per_atom": 3.0, "centre_eV": -5.73, "lower_mark_eV": -9.5, "upper_mark_eV": -2.3}, "P 3p": {"electrons_per_atom": 1.0, "centre_eV": -5.22, "lower_mark_eV": -7.6, "upper_mark_eV": -2.3}, "O 2p": {"electrons_per_atom": 5.0, "centre_eV": -3.19, "lower_mark_eV": -7.1, "upper_mark_eV": -0.8}}, "states_at_the_fermi_level_per_eV_per_atom": 0.18, "mean_states_per_eV_per_atom_in_ranges_from_the_fermi_level": {"−1.5 to 0 eV": 0.63, "−0.3 to 0 eV": 0.12, "0 to 0.3 eV": 0.2, "0 to 1.5 eV": 0.11}, "shares_at_the_fermi_level_percent": {"O 2p": 93, "Co 3d": 6, "the rest": 1}, "states_at_the_fermi_level_per_eV_per_atom_of_its_element": {"Co 3d": 0.11, "W 5d": 0.009, "P 3p": 0.004, "O 2p": 0.24}}, "structure": {"cell": {"a": 8.41, "b": 8.426, "c": 8.687, "alpha": 89.92, "beta": 61.41, "gamma": 60.18}, "sites": [["Co", "1a", 0, 0, 0], ["Co", "1a", 0.0081, 0.4937, 0.4906], ["Co", "1a", 0.4323, 0.783, 0.3496], ["W", "1a", 0.4399, 0.279, 0.8412], ["P", "1a", 0.2108, 0.6778, 0.1789], ["P", "1a", 0.223, 0.6071, 0.664], ["P", "1a", 0.4996, 0.1069, 0.178], ["P", "1a", 0.5046, 0.8837, 0.6681], ["P", "1a", 0.9293, 0.3933, 0.1785], ["P", "1a", 0.9432, 0.1723, 0.6701], ["O", "1a", 0.0452, 0.6508, 0.3347], ["O", "1a", 0.0485, 0.6237, 0.6421], ["O", "1a", 0.0852, 0.871, 0.155], ["O", "1a", 0.107, 0.7612, 0.8398], ["O", "1a", 0.11, 0.9868, 0.5137], ["O", "1a", 0.1568, 0.3279, 0.9992], ["O", "1a", 0.2931, 0.9477, 0.8465], ["O", "1a", 0.333, 0.294, 0.336], ["O", "1a", 0.336, 0.5152, 0.9971], ["O", "1a", 0.3467, 0.4089, 0.6948], ["O", "1a", 0.3838, 0.6599, 0.2068], ["O", "1a", 0.4036, 0.6107, 0.5021], ["O", "1a", 0.4543, 0.954, 0.1961], ["O", "1a", 0.4828, 0.8931, 0.5029], ["O", "1a", 0.5236, 0.1493, 0.9956], ["O", "1a", 0.5459, 0.0446, 0.6912], ["O", "1a", 0.6899, 0.6925, 0.6437], ["O", "1a", 0.7151, 0.2437, 0.6979], ["O", "1a", 0.7156, 0.0341, 0.1612], ["O", "1a", 0.7611, 0.5918, 0.1936], ["O", "1a", 0.8746, 0.2505, 0.1598], ["O", "1a", 0.9146, 0.1442, 0.8531], ["O", "1a", 0.9575, 0.376, 0.339], ["O", "1a", 0.9787, 0.3333, 0.6403]], "relaxed_in": "r²SCAN+U (U = 2.3 eV on Co and 3 eV on W)", "starting_structure": "a calculated one from the Materials Project"}, "ground_state": {"method": "r²SCAN+U", "program": "our DFT code", "energy_above_hull_meV_per_atom": 117, "magnetic_order": "ferrimagnetic", "kind_of_order_is_decided_in_this_method": false}, "notes_on_the_results": {"notes": ["Within 1.5 eV of the Fermi level the density of states, per eV and atom and averaged over about 0.1 eV, is highest (0.90) at −0.60 eV. Unaveraged, it is under 0.002, as in a gap or a very light band, from about +0.42 to +1.38 eV.", "The remaining notes are on the crystal's structure and ground state.", "The crystal's relaxation began in space group R3 with 34 atoms in the primitive cell, and didn't keep that symmetry.", "The electrons with a U may settle in several states, and this is the lowest that a search found in this cell.", "The crystal comes out as a metal with its U, which suits insulators: a U favours moments, and an order of charges or orbitals that would open a gap can be missed."]}, "run_times": {"this_property": ["Our DFT code, r²SCAN+U single point with density of states (34 atoms, 150 k-points, 990-point k-mesh for the density of states, spin-polarised): 21 min on 16 vCPUs (AMD EPYC)."]}}